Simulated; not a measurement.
{"formula": "YFe2CmO6", "space_group": "Pmc2_1", "property": "refractive index and optical absorption", "method": {"name": "r²SCAN+U by independent particles, moved to HSE06's gap, without excitons, local fields, phonons or spin–orbit coupling", "program": "dft", "known_error": "We have no test on magnets, and in our tests on 54 other crystals with direct gaps over 1.2 eV, it missed the refractive index measured below the gap by 3% on average."}, "notes": ["Spin–orbit coupling, which is left out, narrows the band gap by an estimated 0.47 eV, and may move the onsets by as much. A solar cell's efficiency could be far from this one.", "The onsets share the error of HSE06's gap. We have no test on such magnets, and in our tests on four magnetic dioxides of actinides HSE06 missed the measured gap by 0.3 eV on average.", "Coordinates of k are in the reciprocal axes of the conventional cell.", "The remaining notes are on the crystal's structure and ground state.", "Nearly all the compounds of Cm from which the hull is built are copies of like elements' compounds, so a missing competing phase is likelier than usual.", "In our tests on oxides, the gap in r²SCAN with a U missed measured ones by 0.5 eV on average, and was about as often too wide as too narrow.", "With spin–orbit coupling a gap in r²SCAN+U is usually too narrow, so it needn't be nearer the real one than the gap without.", "r²SCAN+U can choose the wrong magnetic order, or give one to a crystal that really has none."], "caution": "Some of these results are doubtful; see the notes after them.", "structure": {"cell": {"a": 7.704, "b": 5.347, "c": 5.618}, "sites": [["Y", "2a", 0, 0.233, 0], ["Fe", "4c", 0.2456, 0.2511, 0.4342], ["Cm", "2b", 0.5, 0.2665, 0.8726], ["O", "2a", 0, 0.3624, 0.3919], ["O", "2b", 0.5, 0.1553, 0.4603], ["O", "4c", 0.1898, 0.0524, 0.7338], ["O", "4c", 0.2976, 0.4457, 0.131]], "relaxed_in": "r²SCAN+U (U = 2.5 eV on Fe)", "starting_structure": "a guess, made by putting other elements into another crystal's structure, with its cell estimated from like compounds, by learned potentials and a fit to DFT's volumes"}, "values": {"refractive_index_at_long_wavelengths": 2.23, "electronic_permittivity": 4.98, "refractive_index_at_589_nm": 2.32, "refractive_index_at_589_nm_by_polarisation": {"along a": 2.29, "along b": 2.32, "along c": 2.34}, "birefringence_at_long_wavelengths": 0.039, "birefringence_at_589_nm": 0.046, "abbe_number": 19, "onset_of_direct_absorption_at_1_per_μm_eV": 3.68, "onset_above_band_gap_eV": 0.03, "onset_of_direct_absorption_at_10_per_μm_eV": 3.85, "direct_absorption_at_589_nm_per_μm": 0, "efficiency_of_an_ideal_solar_cell_0.5_μm_thick_by_direct_absorption_percent": 0.6}, "ground_state": {"method": "r²SCAN+U", "program": "dft", "energy_above_hull_meV_per_atom": 3, "magnetic_order": "antiferromagnetic"}, "notes_on_the_results": {"notes": ["Every transition is moved up by 1.07 eV, which makes the least direct gap 3.65 eV, as in HSE06. That is also its band gap.", "The transition across r²SCAN+U's least direct gap, at the zone-boundary point k = (0.5, 0.5, 0), is weak: its Kane energy 2|p|²/m is 0.23 eV, as a mean over polarisations (0.02 along a, 0.01 along b and 0.65 along c). The first transition at that point whose mean Kane energy is 1 eV or more lies 1.33 eV higher.", "Some polarisation reaches 1 per μm at 3.65 eV, and at 3.74 eV all of them do, a spread of 0.09 eV. By axis, it is first reached at 3.72 eV along a, 3.74 eV along b and 3.65 eV along c.", "Up to 11 eV, the mean ε₂, smoothed by 0.1 eV, has peaks of 3.2 at 4.1 eV, 6.2 at 5.2 eV and 5.3 at 10.2 eV.", "In a magnet one shift for all transitions is crude, and those within an ion's own shell, which colour many such crystals, are missing. Its magnetic order, with its orbitals, has less symmetry than the given structure, and so adds to any difference between polarisations. Domains, or warmth, would average that part out. If p, d or f levels of Cm form a band edge, spin–orbit coupling mixes them, which can brighten a weak or forbidden transition, though not one that parity forbids, and can shrink the spread between polarisations. r²SCAN+U misplaces the f levels of Cm, so the transitions from or to them are unreliable.", "The order of its spins splits polarisations that the given structure makes alike, so the spread of the onsets is unsure, and the birefringence may owe something to that order."]}, "run_times": {"this_property": ["HSE06 single point with band energies (20 atoms, 32 k-points, bands at 1 k-point, spin-polarised): 3.0 min on 16 vCPUs (AMD EPYC).", "r²SCAN+U single point with independent-particle optics, 2 runs (20 atoms, 160 k-points, spin-polarised): 71 s (1 k-point for the optics, 84 empty bands) and 23 min (108 empty bands, k·p interpolation between the k-points) on 16 vCPUs.", "Together these used 7.3 vCPU-hours."]}}